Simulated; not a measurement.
{"formula": "SrBi2ScO6", "space_group": "R3", "property": "Bader charges", "method": {"name": "r²SCAN, with Bader's analysis of the density", "program": "our DFT code", "known_error": "In our tests on over 100 crystals, our DFT code's and VASP's mean charges of an element differed by 0.01 e in the median, and by about 0.3 e at most, in perchlorates, where our DFT code's match a calculation with all the electrons."}, "notes": ["Sites are numbered by element in the order of the structure's list, and are given only where an element's atoms differ by 0.05 e or more.", "A Bader charge is not an oxidation state: in a salt it's usually smaller, and in an alloy it also counts how the atoms share the space.", "Our own script averages the atoms' charges, and gives any maximum of the density on a bond between two like atoms of a non-metal or metalloid to those atoms.", "Electrons between the atoms, as in an electride, count as an atom's unless the density has a maximum there.", "The values leave out spin–orbit coupling.", "The remaining notes are on the crystal's structure and ground state.", "Without a U, r²SCAN can turn an insulating oxide or halide with moments into a metal.", "r²SCAN can give a metal moments that are too large, or that the real one lacks, and can choose the wrong order."], "caution": "The crystal's structure or ground state is in some doubt; see the notes after the results.", "values": {"mean_charges_e": {"Sr": 1.61, "Bi": 2.02, "Sc": 2.09, "O": -1.29}, "charges_of_unlike_sites_e": {"Bi1": 2.12, "Bi2": 1.91}, "mean_basin_volumes_Å3": {"Sr": 16.8, "Bi": 17.7, "Sc": 8.9, "O": 15.1}}, "structure": {"cell": {"a": 5.852, "c": 15.33}, "sites": [["Sr", "3a", 0, 0, 0], ["Bi", "3a", 0, 0, 0.2193], ["Bi", "3a", 0, 0, 0.7286], ["Sc", "3a", 0, 0, 0.5173], ["O", "9b", 0.0124, 0.3836, 0.7918], ["O", "9b", 0.0827, 0.7046, 0.2837]], "relaxed_in": "r²SCAN", "starting_structure": "a calculated one from the Alexandria database"}, "ground_state": {"method": "r²SCAN", "program": "our DFT code", "energy_above_hull_meV_per_atom": 129, "magnetic_order": "ferromagnetic", "kind_of_order_is_decided_in_this_method": false}, "notes_on_the_results": {"notes": ["The remaining notes are on the crystal's structure and ground state.", "The magnetic order is undecided, since the lowest states are too close to rank with confidence.", "By the formula's charges, its Bi has a partly filled s shell, so in the real crystal those ions may split into two valences, and have no moments. In our tests the lowest forms of BaBiO₃, SrBiO₃ and BiO₂ had two Bi sites and no moments."]}, "run_times": {"this_property": ["Our DFT code, r²SCAN single point with Bader charges (10 atoms, 700 k-points, spin-polarised): 40 s on 16 vCPUs (AMD EPYC)."]}}